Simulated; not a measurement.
{"formula": "LaAlBr", "space_group": "R-3m", "property": "band gap", "method": {"name": "HSE06, without phonons or spin–orbit coupling", "program": "dft", "known_error": "In our tests HSE06 closed several narrow gaps, of up to 0.3 eV, and an optical one of 0.75 eV. A zero can also be false where the real crystal has a lower symmetry."}, "notes": ["The calculation keeps the crystal's symmetry, so it could miss a gap that needs orbitals or charges to order, or atoms to pair."], "structure": {"cell": {"a": 4.372, "c": 32.887}, "sites": [["La", "6c", 0, 0, 0.0675], ["Al", "6c", 0, 0, 0.3393], ["Br", "6c", 0, 0, 0.2116]], "relaxed_in": "r²SCAN+rVV10", "starting_structure": "a calculated one from the Alexandria database"}, "values": {"band_gap_eV": 0.0}, "ground_state": {"method": "r²SCAN+rVV10", "program": "dft", "energy_above_hull_meV_per_atom": 17, "band_gap_eV": 0.0, "magnetic_order": "none"}, "run_times": {"this_property": ["HSE06 single point with band energies (6 atoms, 100 k-points, bands at 3 k-points): 19 s on 16 vCPUs (Intel Xeon)."]}}